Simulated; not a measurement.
{"formula": "LaTe2", "space_group": "P4/nmm", "property": "optical response and colour of a metal", "method": {"name": "r²SCAN+rVV10", "program": "dft", "known_error": "In our tests on 21 metals, its reflectance near 633 nm missed the measured one by 4 percentage points in the median, but by 19 to 28 in copper, TiN and AuAl₂, and in an earlier test by 38 in VN."}, "notes": ["The spectrum is that of independent particles, without local fields or spin–orbit coupling. The free electrons' damping isn't calculated, but taken as 0.1 eV. The transitions between bands are smeared by 0.1 eV, and their lifetimes, which would smooth peaks and dips, are left out.", "A reflectance is a flat surface's at normal incidence, and the colour is that of its mirror reflection in daylight. They and ε are means over polarisations. The film is free-standing and has that mean ε, and the sunlight is AM1.5G. The sphere is far smaller than the wavelength, and a value for a range is a mean over photon energy. The dip is the lowest clear local minimum from 390 to 750 nm, and its place is only rough.", "r²SCAN+rVV10 misplaces the f levels of La, so the transitions from or to them are unreliable.", "The lowest plasmon is taken as the first energy at which ε₁ rises through zero with an ε₂ under 2, or under 5 if that zero is sharp. The strongest peak of energy loss can lie far higher. Over 8 eV ε₁ often grazes zero, so the plasmon can be many eV wide, and another zero could have counted. Its energy hasn't been tested against measurement.", "The remaining notes are on the crystal's structure and ground state.", "A measured crystal that otherwise matches it is reported with a distortion to a lower symmetry, which the calculated one lacks."], "values": {"unscreened_plasma_energy_of_free_electrons_eV": 4.69, "least_unscreened_plasma_energy_over_polarisations_eV": 0.23, "polarisation_of_plasmon_and_onset": "across c", "lowest_plasmon_eV": 15.07, "interband_onset_eV": null, "reflectance_percent": {"450 nm": 33, "550 nm": 26, "633 nm": 25, "650 nm": 24}, "permittivity_at_633_nm": {"ε1": 6.3, "ε2": 3.8}, "dip_in_reflectance": {"wavelength_nm": 660, "reflectance_percent": 24}, "interband_ε2": {"0.5 eV": 3.0, "0.75 eV": 1.1, "1 eV": 0.97, "1.25 eV": 1.1, "1.5 eV": 1.6, "2 eV": 3.7, "3 eV": 8.8, "5 eV": 11}, "colour_CIELAB": {"L*": 59, "a*": 2, "b*": -9, "C*": 9}, "sunlight_absorbed_by_an_opaque_piece_percent": 55, "daylight_through_a_10_nm_film_percent": 60, "width_of_hyperbolic_range_eV": 1.25, "absorption_of_a_small_sphere_in_water_um2_per_um3": {"400 to 700 nm": 11, "700 to 1350 nm": 14}, "mean_interband_ε2_from_800_to_2500_nm": 1.3}, "structure": {"origin_choice": 2, "cell": {"a": 4.551, "c": 9.216}, "sites": [["La", "2c", 0.25, 0.25, 0.2731], ["Te", "2a", 0.75, 0.25, 0], ["Te", "2c", 0.25, 0.25, 0.6334]], "relaxed_in": "r²SCAN+rVV10", "starting_structure": "a calculated one from the Materials Project"}, "ground_state": {"method": "r²SCAN+rVV10", "program": "dft", "energy_above_hull_meV_per_atom": 0, "magnetic_order": "none"}, "notes_on_the_results": {"notes": ["The free electrons' plasma energy is 4.69 eV (5.7 across c and 0.2 along c). The plasmon is given for light polarised across c, where the crystal conducts best. That polarisation's ε₁ first rises through zero at 1.74 eV, but with an ε₂ of 3.4 that is too damped to count as a plasmon. With such a loss a zero counts only if its width is under a fifth of its energy, and this one's width is 0.49 eV. The lowest zero that is sharp, or has little loss, is the plasmon at 15.07 eV.", "Up to 8 eV, the mean ε₂ of the transitions between bands has a local peak of 12 at 4.2 eV. For light polarised across c, the ε₂ of the transitions between bands is already over 1 at 0.3 eV, the lowest energy that is looked at, so no onset is given. A clear window, in which it stays under 1 just above the plasmon, is looked for only where the plasmon lies under 5 eV.", "At 633 nm, by axis, ε is 2.6 + 4.1i across c and 14 + 3.1i along c. Depending on the polarisation, it reflects 20% across c and 34% along c, a contrast of 13 points by the unrounded values.", "Between 0.5 and 5 eV, a small sphere of it in water absorbs with its most prominent peak at 1.53 eV, where its cross-section for each volume is 37 μm² per μm³ and ε is −3.4 + 2.9i for the polarisation that absorbs most. By 5 eV that cross-section has risen further, to 46. The sphere's plasmon needs ε₁ near −3.5 and a small ε₂.", "From 0.3 eV, the lowest energy that is looked at, to 1.55 eV the crystal is hyperbolic: ε₁ is negative for one polarisation and positive for another, and in both larger in size than ε₂. The loss matters least at 0.85 eV, where ε is −37 + 6.6i across c and 11 + 0.37i along c. Its upper end is set by the negative ε₁, and just beyond it ε is −2.8 + 3.0i across c."]}, "run_times": {"this_property": ["r²SCAN+rVV10 single point with independent-particle optics (6 atoms, 294 k-points, 76 empty bands): 41 min on 4 vCPUs (Intel Xeon)."]}}